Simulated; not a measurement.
{"formula": "Ta2NbMo5", "space_group": "I4/mmm", "property": "plasma frequency and Fermi velocity", "method": {"name": "r²SCAN", "program": "The DFT code and BoltzTraP2 26.3.1", "known_error": "In our tests on 28 metals, its plasma frequencies missed the measured ones by 13% in the median and were mostly too high, most of all in the magnets Fe and FeSn, at 1.7 and 2.6 times the measured."}, "notes": ["BoltzTraP2 interpolated the bands from 2326 irreducible k-points. The sums over the Fermi surface are at 300 K, without spin–orbit coupling. The plasma frequency is Drude's, unscreened. All electrons are taken to have one mean free path λ, which isn't calculated. Correlations that make electrons heavier are left out."], "structure": {"cell": {"a": 4.527, "c": 12.791}, "sites": [["Ta", "4e", 0, 0, 0.2495], ["Nb", "2a", 0, 0, 0], ["Mo", "2b", 0, 0, 0.5], ["Mo", "8g", 0, 0.5, 0.1234]], "relaxed_in": "r²SCAN", "starting_structure": "a calculated one from the Alexandria database"}, "values": {"plasma_frequency_eV": 7.38, "rms_fermi_velocity_1e5_m_per_s": 8.29, "resistivity_times_mean_free_path_1e-16_ohm_m2": 7.88, "lowest_plasma_frequency_eV": 6.88, "highest_plasma_frequency_eV": 7.61, "resistivity_times_mean_free_path_along_best_axis_1e-16_ohm_m2": 7.43, "resistivity_times_mean_free_path_along_worst_axis_1e-16_ohm_m2": 8.95}, "ground_state": {"method": "r²SCAN", "program": "dft", "energy_above_hull_meV_per_atom": 16, "magnetic_order": "none"}, "notes_on_the_results": {"notes": ["The plasma frequency is 7.61 eV in the ab plane and 6.88 along c, with a root mean square of 7.38. On their own k-mesh, these sums have 0.50 states per eV and atom at the Fermi level.", "The resistivity times λ is 7.43 × 10⁻¹⁶ Ω m² in the ab plane and 8.95 along c, with a harmonic mean of 7.88."]}, "run_times": {"this_property": ["r²SCAN single point with band energies, 2 runs (8 atoms, 400 k-points): 13 s (bands at 65 k-points) and 19 s (bands at 153 k-points) on 4 vCPUs (AMD EPYC).", "r²SCAN single point with band energies, 8 runs (8 atoms, 400 k-points): from 11 s (bands at 338 k-points) to 21 s (bands at 320 k-points) on 16 vCPUs (AMD EPYC), summing to 2.0 min.", "BoltzTraP2, band interpolation and Boltzmann transport, 5 runs (8 atoms): from 10 s (7 bands, 65 irreducible k-points) to 48 s (8 bands, 2,326 irreducible k-points) on 4 vCPUs (AMD EPYC), summing to 1.7 min.", "Together these used 40 vCPU-minutes."]}}